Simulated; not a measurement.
{"formula": "CuCoSe6", "space_group": "P-1", "property": "optical response and colour of a metal", "method": {"name": "r²SCAN", "program": "dft", "known_error": "In our tests on 21 metals, its reflectance near 633 nm missed the measured one by 4 percentage points in the median, but by 19 to 28 in copper, TiN and AuAl₂, and in an earlier test by 38 in VN."}, "notes": ["The spectrum is that of independent particles, without local fields or spin–orbit coupling. The free electrons' damping isn't calculated, but taken as 0.1 eV. The transitions between bands are smeared by 0.1 eV, and their lifetimes, which would smooth peaks and dips, are left out.", "A reflectance is a flat surface's at normal incidence, and the colour is that of its mirror reflection in daylight. They and ε are means over polarisations. The film is free-standing and has that mean ε, and the sunlight is AM1.5G. The sphere is far smaller than the wavelength, and a value for a range is a mean over photon energy.", "The remaining notes are on the crystal's structure and ground state.", "r²SCAN puts Cu's and Ag's filled d levels too high, so such a compound's gap is typically 0.6 to 1.1 eV too narrow, and can close."], "values": {"unscreened_plasma_energy_of_free_electrons_eV": null, "polarisation_of_plasmon_and_onset": "none, as they are those of the mean ε", "lowest_plasmon_eV": null, "interband_onset_eV": null, "reflectance_percent": {"450 nm": 41, "550 nm": 42, "633 nm": 41, "650 nm": 41}, "permittivity_at_633_nm": {"ε1": 9.1, "ε2": 13}, "interband_ε2": {"0.5 eV": 23, "0.75 eV": 15, "1 eV": 14, "1.25 eV": 16, "1.5 eV": 11, "2 eV": 14, "3 eV": 12, "5 eV": 5.3}, "colour_CIELAB": {"L*": 71, "a*": 0, "b*": 1, "C*": 1}, "sunlight_absorbed_by_an_opaque_piece_percent": 58, "daylight_through_a_10_nm_film_percent": 32, "width_of_hyperbolic_range_eV": 0.0, "absorption_of_a_small_sphere_in_water_um2_per_um3": {"400 to 700 nm": 14, "700 to 1350 nm": 5.2}, "mean_interband_ε2_from_800_to_2500_nm": 15}, "structure": {"cell": {"a": 5.817, "b": 5.817, "c": 6.061, "alpha": 113.97, "beta": 107.41, "gamma": 91.03}, "sites": [["Cu", "1a", 0, 0, 0], ["Co", "1e", 0.5, 0.5, 0], ["Se", "2i", 0.0883, 0.566, 0.8773], ["Se", "2i", 0.3426, 0.0731, 0.8762], ["Se", "2i", 0.4288, 0.3434, 0.5478]], "relaxed_in": "r²SCAN", "starting_structure": "a calculated one from the Alexandria database"}, "ground_state": {"method": "r²SCAN", "program": "dft", "energy_above_hull_meV_per_atom": 80, "magnetic_order": "none"}, "notes_on_the_results": {"notes": ["In this method it is a semimetal, whose few free carriers depend on how the Fermi level is smeared. Their plasma energy comes out about 1.1 eV (1.6 at 37° from a, 0.8 at 18° from b and 0.4 at 56° from c), which is too rough to count as a value, and the plasmon gets none either.", "Up to 8 eV, the mean ε₂ of the transitions between bands has a local peak of 14 at 2.1 eV. It is already over 1 at 0.3 eV, the lowest energy that is looked at, so no onset is given.", "At 633 nm, by axis, ε is 6.3 + 16i at 41° from a, 9.0 + 11i at 35° from b and 12 + 13i at 44° from c. Depending on the polarisation, the reflectance runs from 35 to 45%, a contrast of 11 points by the unrounded values.", "The absorption of a small sphere of it in water has no strong, clear peak between 0.5 and 5 eV, but rises to 48 μm² per μm³ by 5 eV. The sphere's plasmon needs ε₁ near −3.5 and a small ε₂.", "From 2.81 eV to 8 eV, the highest that is looked at, ε₁ is negative for one polarisation and positive for another, and that is the widest of several such stretches. But to count as hyperbolic it has to be larger in size than ε₂ in both, and no such range is 0.05 eV wide. Within that stretch it comes nearest at 7.48 eV, where ε is −2.2 + 5.3i at 33° from b and 3.3 + 5.6i at 52° from c."]}, "run_times": {"this_property": ["r²SCAN single point with independent-particle optics (8 atoms, 378 k-points, 189-point k-mesh for the optics, 122 bands, k·p interpolation between the k-points): 50 s on 16 vCPUs (AMD EPYC)."]}}